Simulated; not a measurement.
{"formula": "Mn3O5F", "space_group": "C2/m", "property": "plasma frequency and Fermi velocity", "method": {"name": "r²SCAN+U (U = 1.7 eV on Mn)", "program": "The DFT code and BoltzTraP2 26.3.1", "known_error": "In our tests on 28 metals, its plasma frequencies missed the measured ones by 13% in the median and were mostly too high, most of all in the magnets Fe and FeSn, at 1.7 and 2.6 times the measured."}, "notes": ["BoltzTraP2 interpolated the bands from 897 irreducible k-points. The sums over the Fermi surface are at 300 K, without spin–orbit coupling. The plasma frequency is Drude's, unscreened. All electrons are taken to have one mean free path λ, which isn't calculated. Correlations that make electrons heavier are left out.", "These figures depend on the U, and this method can leave a real Mott insulator metallic.", "These are the figures of the magnetic order that is given, and can change much with that order.", "The remaining notes are on the crystal's structure and ground state.", "r²SCAN+U can choose the wrong magnetic order, or give one to a crystal that really has none."], "caution": "The crystal's structure or ground state is in some doubt; see the notes after the results.", "values": {"plasma_frequency_eV": 1.6, "rms_fermi_velocity_1e5_m_per_s": 2.55, "resistivity_times_mean_free_path_1e-16_ohm_m2": 52.7, "lowest_plasma_frequency_eV": 1.1, "highest_plasma_frequency_eV": 2.07, "resistivity_times_mean_free_path_along_best_axis_1e-16_ohm_m2": 32.2, "resistivity_times_mean_free_path_along_worst_axis_1e-16_ohm_m2": 99.9, "spin_polarisation_of_current_percent": 100}, "structure": {"cell": {"a": 8.751, "b": 6.22, "c": 7.041, "beta": 112.95}, "sites": [["Mn", "2a", 0, 0, 0], ["Mn", "2c", 0, 0, 0.5], ["Mn", "4i", 0.3308, 0, 0.3442], ["Mn", "4i", 0.3427, 0, 0.8215], ["O", "4g", 0, 0.3064, 0], ["O", "4i", 0.1042, 0, 0.2987], ["O", "4i", 0.439, 0, 0.6293], ["O", "8j", 0.1679, 0.1939, 0.6699], ["F", "4i", 0.2493, 0, 0.0392]], "relaxed_in": "r²SCAN+U (U = 1.7 eV on Mn)", "starting_structure": "a calculated one from the Materials Project"}, "ground_state": {"method": "r²SCAN+U", "program": "dft", "energy_above_hull_meV_per_atom": 40, "magnetic_order": "ferromagnetic", "kind_of_order_is_decided_in_this_method": false}, "notes_on_the_results": {"notes": ["The plasma frequency is 2.07 eV along c, 1.46 along b and 1.10 normal to the bc plane, with a root mean square of 1.60.", "The resistivity times λ is 32.2 × 10⁻¹⁶ Ω m² along c, 62.8 along b and 99.9 normal to the bc plane, with a harmonic mean of 52.7.", "The mean plasma frequency is 1.60 eV for the majority spin and 0.00 eV for the minority spin, which add in squares. In these sums the two spins have 0.15 and 0.00 states per eV and atom. With one relaxation time, the current's spin polarisation is 100%, in favour of the majority spin.", "The remaining notes are on the crystal's structure and ground state.", "Another structure of this formula, one from the Materials Project in space group P-1, lies 6 meV per atom below the crystal.", "The crystal comes out as a metal with its U, which suits insulators: a U favours moments, and an order of charges or orbitals that would open a gap can be missed."]}, "run_times": {"this_property": ["r²SCAN+U single point with band energies, 6 runs (18 atoms, 486 k-points, spin-polarised): from 28 s to 63 s (both of those: bands at 320 k-points) on 16 vCPUs, summing to 4.7 min.", "BoltzTraP2, band interpolation and Boltzmann transport, 3 runs (18 atoms, 4 bands): from 3 s (124 irreducible k-points) to 5 s (897 irreducible k-points) on 4 vCPUs (AMD EPYC), summing to 11 s.", "Together these used 76 vCPU-minutes."]}}